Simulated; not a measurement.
{"material": "amorphous Si₆₃Al₁₆B₁₄Zr₇ oxide", "family": "silicate glasses and oxynitrides", "design": {"base": "Si", "second": "B", "second_percent": 14, "third": "Al", "third_percent": 16, "fourth": "Zr", "fourth_percent": 7, "nitrogen": 0}, "nominal_atomic_percent": {"Al": 5.61, "B": 4.91, "O": 64.91, "Si": 22.11, "Zr": 2.46}, "method": "One cell of this glass, which learned potentials quenched from the melt and DFT then relaxed. One cell's values scatter about the glass's. Springs kept the hot anions from pairing. So fast a quench leaves more disorder than a real glass has, and the composition may really crystallise or unmix. VASP then calculated the cells in r²SCAN+rVV10 at one k-point, without spin. A learned potential proposes how the ions follow a strain or a field, and directions in which it slides are pinned. That can leave one cell's modulus a fifth too high. The moduli are Voigt's averages, an upper bound. Neighbours are counted within 1.32 times the cation's usual distance to its three nearest anions, and their means are over the cations. The mean bond length averages each kind of bond's median. The formation energy is from the elements' crystals and molecules, with no correction. The electrons' responses are plain r²SCAN's. The spectrum is of independent electrons on a finer mesh, with the empty bands raised by HSE06's shift. Tauc's line is fitted where α is 30,000 to 100,000 per cm, and no gap is given where it ends well below the cells' lowest transitions. The index is at 633 nm, from ε∞ in a finite field, with that spectrum's dispersion.", "check_against_measurements": {"summary": "Against measurements on dense films and bulk glasses of oxides and oxynitrides, this method's mean error, and its root-mean-square error in a change, were: density 1% low and 5% (45 cases); Young's modulus 18% low and 21% (29 cases); index 1% high and 3% (34 cases); dielectric constant κ 3% low and 37% (76 cases); Tauc gap 13% low and 23% (31 cases, and 1 with no value). Over amorphous materials of all sorts, they were 1% high and 2% for 50 bond lengths, and 1% high and 13% for 53 coordination numbers. No formation energy or thermal conductivity was compared.", "properties": {"density": {"bar": "met", "least_change_taken_as_resolved": "12%"}, "Young's modulus": {"bar": "missed, with an error in a change of 21% (23% among films), against a bar of 11% and 64% for predicting no change", "least_change_taken_as_resolved": "26%"}, "refractive index": {"bar": "missed, with an error in a change of 4.1% among films, against a bar of 3.5% and 19% for predicting no change", "least_change_taken_as_resolved": "7%"}, "dielectric constant κ": {"bar": "missed, with an error in a change of 37% (45% among films), against a bar of 15% and 90% for predicting no change", "least_change_taken_as_resolved": "57%"}, "Tauc gap": {"bar": "missed, with an error in a change of 23%, against a bar of 9% and 39% for predicting no change", "least_change_taken_as_resolved": "26%"}, "mean bond length": {"bar": "missed, with an error in a change of 2.7% among films, against a bar of 2% and 22% for predicting no change", "least_change_taken_as_resolved": "4%"}, "mean coordination number": {"bar": "missed, with an error in a change of 13% (15% among films), against a bar of 10% and 69% for predicting no change", "least_change_taken_as_resolved": "17%"}}}, "atoms_in_the_cell": {"Al": 6, "B": 4, "O": 63, "Si": 22, "Zr": 2}, "density_g_per_cm3": 2.281, "youngs_modulus_gpa": 52.661, "mean_coordination": 3.941, "mean_bond_length_angstrom": 1.669, "formation_energy_ev_per_atom": -2.98, "static_dielectric_constant": 4.318, "refractive_index": 1.489, "tauc_gap_ev": 5.405, "bulk_modulus_gpa": 35.997, "shear_modulus_gpa": 20.961, "electronic_dielectric_constant": 2.189, "hse06_gap_between_levels_at_gamma_ev": 5.5, "failures": [], "structure_from_the_learned_potential": {"cubic_cell_side_angstrom": 11.374, "positions_angstrom": {"Al": [[8.557, 7.0, 2.023], [9.405, 1.2, 0.497], [6.19, 0.127, 3.29], [4.882, 2.911, 7.068], [4.676, 8.343, 9.769], [4.561, 5.294, 10.448]], "B": [[9.927, 8.683, 10.258], [0.197, 2.691, 1.792], [2.179, 8.031, 10.257], [6.927, 1.474, 0.922]], "O": [[7.128, 7.12, 9.753], [4.613, 7.211, 6.685], [10.302, 3.357, 5.202], [2.193, 8.129, 0.247], [1.129, 0.14, 11.317], [3.23, 4.103, 10.159], [10.403, 2.32, 1.343], [9.956, 10.095, 3.725], [3.507, 5.863, 0.439], [3.646, 9.66, 6.573], [4.804, 8.043, 0.118], [0.817, 7.684, 3.244], [1.338, 2.726, 0.832], [8.032, 8.668, 7.792], [4.415, 6.566, 9.165], [7.906, 8.602, 5.263], [10.134, 7.34, 10.161], [0.537, 3.037, 3.038], [8.928, 11.338, 1.617], [3.937, 2.41, 5.701], [6.003, 9.345, 9.325], [2.239, 9.863, 3.083], [11.121, 5.86, 8.245], [5.385, 8.667, 4.643], [0.988, 5.568, 1.756], [4.568, 11.033, 3.51], [2.942, 8.839, 9.446], [11.067, 9.476, 10.359], [7.254, 9.97, 3.155], [2.83, 7.96, 4.909], [11.203, 4.907, 10.62], [2.314, 0.769, 4.367], [10.976, 2.048, 7.439], [1.98, 0.919, 6.89], [7.146, 10.867, 6.525], [2.783, 0.735, 1.875], [6.951, 1.088, 4.459], [4.78, 4.635, 7.374], [0.498, 5.309, 4.315], [9.063, 8.658, 1.681], [8.688, 1.608, 6.397], [7.806, 1.953, 0.158], [1.466, 3.076, 5.447], [7.17, 7.281, 3.094], [3.422, 7.595, 2.476], [8.079, 6.08, 0.65], [9.685, 10.143, 6.366], [1.582, 2.408, 9.116], [8.776, 5.143, 9.637], [6.323, 2.055, 6.908], [6.091, 0.974, 1.711], [3.315, 1.607, 10.888], [10.801, 0.809, 5.085], [0.998, 8.131, 7.57], [2.418, 5.882, 7.516], [0.7, 11.264, 8.715], [10.122, 0.643, 10.398], [1.581, 6.85, 9.795], [0.714, 10.001, 5.521], [9.962, 6.26, 2.745], [8.689, 9.252, 10.175], [6.197, 4.856, 10.612], [4.185, 2.209, 8.495]], "Si": [[4.185, 8.401, 5.683], [1.159, 6.656, 8.174], [3.031, 11.261, 3.229], [8.157, 9.606, 6.503], [2.139, 1.246, 0.537], [10.248, 5.798, 9.651], [7.202, 1.08, 6.05], [0.336, 3.725, 4.493], [7.447, 8.63, 9.291], [3.548, 7.46, 0.9], [6.878, 8.507, 4.035], [0.136, 6.232, 3.011], [11.366, 11.058, 10.25], [3.156, 2.561, 9.589], [8.898, 10.008, 2.481], [10.621, 10.57, 5.11], [0.922, 1.42, 8.04], [2.496, 1.833, 5.54], [10.158, 1.968, 6.02], [2.289, 8.292, 3.424], [7.541, 5.764, 10.568], [4.059, 6.01, 7.607]], "Zr": [[1.553, 4.873, 0.083], [1.777, 9.867, 7.133]]}}, "structure_relaxed_by_dft": {"cubic_cell_side_angstrom": 11.358, "positions_angstrom": {"Al": [[8.552, 6.983, 2.024], [9.383, 1.209, 0.484], [6.151, 0.079, 3.283], [4.917, 2.888, 7.115], [4.626, 8.379, 9.71], [4.537, 5.31, 10.428]], "B": [[9.89, 8.66, 10.258], [0.188, 2.704, 1.772], [2.118, 8.043, 10.213], [6.919, 1.486, 0.939]], "O": [[7.094, 7.107, 9.73], [4.587, 7.157, 6.639], [10.326, 3.357, 5.195], [2.14, 8.145, 0.219], [1.109, 0.134, 11.322], [3.231, 4.097, 10.154], [10.374, 2.331, 1.329], [9.975, 10.107, 3.717], [3.488, 5.907, 0.412], [3.691, 9.64, 6.61], [4.749, 8.123, 0.081], [0.796, 7.675, 3.251], [1.319, 2.749, 0.798], [8.092, 8.642, 7.803], [4.37, 6.584, 9.147], [7.95, 8.586, 5.265], [10.106, 7.319, 10.148], [0.548, 3.025, 3.02], [8.913, 11.324, 1.6], [3.982, 2.39, 5.746], [5.98, 9.328, 9.24], [2.146, 9.873, 3.04], [11.073, 5.841, 8.207], [5.423, 8.666, 4.67], [0.975, 5.57, 1.737], [4.539, 10.902, 3.39], [2.878, 8.859, 9.391], [11.034, 9.457, 10.344], [7.275, 9.955, 3.168], [2.839, 8.008, 4.885], [11.172, 4.89, 10.586], [2.393, 0.724, 4.415], [10.949, 2.026, 7.432], [1.989, 0.92, 6.904], [7.17, 10.825, 6.563], [2.723, 0.794, 1.911], [6.809, 1.042, 4.509], [4.773, 4.609, 7.422], [0.535, 5.295, 4.302], [9.077, 8.638, 1.697], [8.691, 1.567, 6.281], [7.786, 1.963, 0.16], [1.512, 3.054, 5.421], [7.176, 7.264, 3.103], [3.391, 7.632, 2.45], [8.064, 6.086, 0.64], [9.718, 10.147, 6.361], [1.58, 2.41, 9.112], [8.737, 5.127, 9.611], [6.375, 2.047, 6.983], [6.101, 0.989, 1.746], [3.299, 1.588, 10.889], [10.863, 0.812, 5.073], [0.991, 8.107, 7.526], [2.396, 5.841, 7.502], [0.704, 11.246, 8.718], [10.096, 0.648, 10.369], [1.549, 6.843, 9.758], [0.765, 9.979, 5.527], [9.939, 6.224, 2.755], [8.643, 9.226, 10.203], [6.165, 4.853, 10.596], [4.19, 2.166, 8.514]], "Si": [[4.198, 8.396, 5.679], [1.129, 6.633, 8.134], [3.004, 11.23, 3.203], [8.203, 9.584, 6.514], [2.105, 1.263, 0.545], [10.211, 5.782, 9.62], [7.18, 1.048, 6.074], [0.376, 3.709, 4.479], [7.426, 8.615, 9.273], [3.512, 7.504, 0.873], [6.907, 8.493, 4.049], [0.134, 6.216, 3.009], [11.34, 11.039, 10.242], [3.157, 2.55, 9.594], [8.911, 9.999, 2.481], [10.666, 10.558, 5.104], [0.917, 1.415, 8.04], [2.541, 1.814, 5.563], [10.168, 1.958, 5.989], [2.256, 8.311, 3.41], [7.514, 5.755, 10.547], [4.036, 5.988, 7.6]], "Zr": [[1.543, 4.898, 0.055], [1.811, 9.849, 7.163]]}}, "run_times": ["melt and quench on the learned potential PET-MAD-S 1.6, 6 runs (97 to 102 atoms): 7,619 to 7,950 s each on 4 vCPUs (AMD EPYC).", "r²SCAN+rVV10 relaxation in VASP, 6 runs (97 to 102 atoms): 229 to 968 s each on 16 vCPUs (AMD EPYC, Intel Xeon).", "r²SCAN response to a field in VASP, 4 runs (97 to 102 atoms): 811 to 1,867 s each on 16 vCPUs (AMD EPYC, Intel Xeon).", "r²SCAN response to a field in VASP (again, by damped steps, as the Born charges had missed their sum rule), 4 runs (97 to 102 atoms): 2,405 to 2,876 s each on 16 vCPUs (AMD EPYC).", "r²SCAN+rVV10 force constants in VASP, 4 runs (97 to 102 atoms): 433 to 682 s each on 16 vCPUs (AMD EPYC).", "r²SCAN+rVV10 elastic constants in VASP, 6 runs (97 to 102 atoms): 586 to 856 s each on 16 vCPUs (Intel Xeon).", "HSE06 levels in VASP, 4 runs (97 to 102 atoms): 100 to 136 s each on 16 vCPUs (Intel Xeon).", "r²SCAN optical spectrum in VASP, 4 runs (97 to 102 atoms): 393 to 449 s each on 16 vCPUs (AMD EPYC, Intel Xeon)."]}